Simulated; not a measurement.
{"formula": "AgSb(PO4)2", "space_group": "P-3", "property": "infrared spectrum", "method": {"name": "r²SCAN, from the harmonic vibrations at Γ and the Born charges", "program": "dft", "known_error": "In our tests of r²SCAN on 200 measured infrared and Raman lines of 41 crystals, half of the frequencies were within 1.6% and nine in ten within 7%, soft ones worst, but no intensity was compared with a measurement."}, "notes": ["By symmetry, the optical modes are 5Ag + 5Eg, seen in Raman spectra alone; and 6Au + 6Eu, seen in infrared spectra alone.", "Only a few kinds of bond are examined in naming a mode's motion, so it may also stretch others.", "An imaginary frequency means that in r²SCAN the crystal would distort along that vibration.", "The lines are at their harmonic, transverse frequencies, and a negative one is imaginary. Stability away from Γ wasn't calculated. Intensities are areas, averaged over directions and for a mole of the formula as it's written. A relative one has the largest as 100, and is null where symmetry forbids the line. Brackets give the direction of the field that is absorbed. Only the main shares of the kinetic energy are given.", "The values leave out spin–orbit coupling.", "The remaining notes are on the crystal's structure and ground state.", "r²SCAN puts Cu's and Ag's filled d levels too high, so such a compound's gap is typically 0.8 to 1.5 eV too narrow, and can close.", "With spin–orbit coupling a gap in r²SCAN is usually too narrow, so it needn't be nearer the real one than the gap without."], "structure": {"cell": {"a": 4.737, "c": 7.79}, "sites": [["Ag", "1a", 0, 0, 0], ["Sb", "1b", 0, 0, 0.5], ["P", "2d", "1/3", "2/3", 0.2721], ["O", "2d", "1/3", "2/3", 0.0821], ["O", "6g", 0.0422, 0.3488, 0.348]], "relaxed_in": "r²SCAN", "starting_structure": "a calculated one from the Alexandria database"}, "values": {"infrared_active_lines": 12, "strongest_line_cm-1": null, "as_calculated_for_the_unstable_structure": {"strongest_line_cm-1": 961, "its_intensity_km_per_mol": 4152, "total_intensity_km_per_mol": 8694, "highest_polar_longitudinal_frequency_cm-1": 1264, "lines": [{"frequency_cm-1": -44, "symmetry": "Eu (⊥ c)", "relative_intensity": 2, "raman_active": false, "kinetic_energy": "Ag 72%"}, {"frequency_cm-1": 71, "symmetry": "Au (∥ c)", "relative_intensity": 1, "raman_active": false, "kinetic_energy": "Ag 74%"}, {"frequency_cm-1": 118, "symmetry": "Eu (⊥ c)", "relative_intensity": 1, "raman_active": false, "kinetic_energy": "O 93%", "motion": "turns PO₄ groups"}, {"frequency_cm-1": 126, "symmetry": "Eg", "relative_intensity": null, "raman_active": true, "kinetic_energy": "O 90%", "motion": "turns PO₄ groups"}, {"frequency_cm-1": 228, "symmetry": "Eg", "relative_intensity": null, "raman_active": true, "kinetic_energy": "O 85%, P 15%", "motion": "shifts PO₄ groups"}, {"frequency_cm-1": 246, "symmetry": "Ag", "relative_intensity": null, "raman_active": true, "kinetic_energy": "O 69%, P 31%", "motion": "shifts PO₄ groups"}, {"frequency_cm-1": 267, "symmetry": "Au (∥ c)", "relative_intensity": 3, "raman_active": false, "kinetic_energy": "O 66%, Sb 31%"}, {"frequency_cm-1": 268, "symmetry": "Eu (⊥ c)", "relative_intensity": 21, "raman_active": false, "kinetic_energy": "O 53%, Sb 43%"}, {"frequency_cm-1": 401, "symmetry": "Ag", "relative_intensity": null, "raman_active": true, "kinetic_energy": "O 92%", "motion": "turns PO₄ groups"}, {"frequency_cm-1": 414, "symmetry": "Eu (⊥ c)", "relative_intensity": 6, "raman_active": false, "kinetic_energy": "O 82%", "motion": "bends PO₄ groups"}, {"frequency_cm-1": 429, "symmetry": "Eg", "relative_intensity": null, "raman_active": true, "kinetic_energy": "O 87%", "motion": "bends PO₄ groups"}, {"frequency_cm-1": 453, "symmetry": "Au (∥ c)", "relative_intensity": 0, "raman_active": false, "kinetic_energy": "O 51%, Sb 27%, P 22%"}, {"frequency_cm-1": 498, "symmetry": "Au (∥ c)", "relative_intensity": 9, "raman_active": false, "kinetic_energy": "O 84%", "motion": "bends PO₄ groups"}, {"frequency_cm-1": 516, "symmetry": "Ag", "relative_intensity": null, "raman_active": true, "kinetic_energy": "O 83%, P 17%", "motion": "bends PO₄ groups"}, {"frequency_cm-1": 621, "symmetry": "Eg", "relative_intensity": null, "raman_active": true, "kinetic_energy": "O 67%, P 33%", "motion": "bends PO₄ groups"}, {"frequency_cm-1": 625, "symmetry": "Eu (⊥ c)", "relative_intensity": 16, "raman_active": false, "kinetic_energy": "O 56%, P 37%", "motion": "bends PO₄ groups"}, {"frequency_cm-1": 918, "symmetry": "Eg", "relative_intensity": null, "raman_active": true, "kinetic_energy": "O 71%, P 29%", "motion": "stretches P–O antisymmetrically"}, {"frequency_cm-1": 961, "symmetry": "Eu (⊥ c)", "relative_intensity": 100, "raman_active": false, "kinetic_energy": "O 72%, P 28%", "motion": "stretches P–O antisymmetrically"}, {"frequency_cm-1": 997, "symmetry": "Au (∥ c)", "relative_intensity": 15, "raman_active": false, "kinetic_energy": "O 96%", "motion": "stretches P–O"}, {"frequency_cm-1": 1014, "symmetry": "Ag", "relative_intensity": null, "raman_active": true, "kinetic_energy": "O 100%", "motion": "stretches P–O symmetrically"}, {"frequency_cm-1": 1192, "symmetry": "Au (∥ c)", "relative_intensity": 35, "raman_active": false, "kinetic_energy": "O 60%, P 40%", "motion": "stretches P–O antisymmetrically"}, {"frequency_cm-1": 1264, "symmetry": "Ag", "relative_intensity": null, "raman_active": true, "kinetic_energy": "O 57%, P 43%", "motion": "stretches P–O antisymmetrically"}]}}, "ground_state": {"method": "r²SCAN", "program": "dft", "energy_above_hull_meV_per_atom": 28, "magnetic_order": "none"}, "notes_on_the_results": {"notes": ["No line or strength counts as a value, since the structure is unstable.", "The Born charges, as means over directions and each element's atoms, are 1.48 for Ag, 4.90 for Sb, 3.72 for P and −1.73 for O. A line's dipole needn't follow from the mean Born charges, since their principal values run from −3.09 to −1.12 for O."]}, "run_times": {"this_property": ["r²SCAN DFPT Γ-point phonons, permittivity and Born charges with their ground state (12 atoms, 150 k-points, further k-points of its own for the field's response): 29 s on 16 vCPUs (AMD EPYC)."]}}